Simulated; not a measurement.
{"formula": "Y2I2Cl", "space_group": "C2/m", "property": "relaxed structure and formation energy", "method": {"name": "r²SCAN+rVV10", "program": "our DFT code", "known_error": "On layered crystals in our tests, it missed measured formation enthalpies by 0.08 eV per atom and volumes by 1.9% on average. Its competing phases and elements may have used any of our builds. Put on one zero, their energies agreed within 0.13 meV per atom in nine of ten, but about one magnetic run in fifty ended in another state."}, "notes": ["The values with spin–orbit coupling rest on a further run, with no atom moved. All the others leave it out. In our tests on six compounds, our DFT code and VASP differed by 0.01 eV per atom on average in the coupling's effect on the formation energy.", "The hull is built from a list of measured and predicted phases of these elements, in the same method. Most of those were relaxed by a learned potential and then loosely by DFT, which in a few left the potential's cell as it was.", "In our tests the cohesive energies of 22 transition metals missed by 0.4 eV per atom on average, and a compound carries its elements' errors in proportion.", "A label such as Y1 counts that element's sites, in the structure's order.", "The formation energy is relative to hcp Y (ferromagnetic in r²SCAN+rVV10, unlike the real metal; the moments lower that metal by about 40 meV per Y atom), solid I₂ and Cl₂ molecules.", "Our list of phases has no other structure of this formula, so none was compared."], "caution": "Some of these results are doubtful; see the notes after them.", "structure": {"cell": {"a": 17.116, "b": 4, "c": 12.001, "beta": 123.98}, "sites": [["Y", "4i", 0.081, 0, 0.4664], ["Y", "4i", 0.3659, 0, 0.2262], ["I", "4i", 0.1448, 0, 0.9866], ["I", "4i", 0.2548, 0, 0.3591], ["Cl", "4i", 0.4568, 0, 0.7141]], "relaxed_in": "r²SCAN+rVV10", "before_relaxation": {"source": "a calculated one from the Open Quantum Materials Database", "space_group": "C2/m", "cell": {"a": 18.204, "b": 4.009, "c": 12.107, "beta": 124.85}, "sites": [["Y", "4i", 0.0734, 0, 0.4617], ["Y", "4i", 0.367, 0, 0.2267], ["I", "4i", 0.1526, 0, 0.992], ["I", "4i", 0.2683, 0, 0.3684], ["Cl", "4i", 0.4653, 0, 0.7218]]}}, "values": {"formation_energy_eV_per_atom": -1.603, "energy_above_hull_meV_per_atom": 41, "cohesive_energy_eV_per_atom": 4.18, "band_gap_eV": 0.7, "gap_is_direct": false, "least_direct_gap_eV": 0.81, "density_g_per_cm3": 4.55, "volume_Å3_per_atom": 34.07, "magnetic_order": "none", "formation_energy_with_spin_orbit_eV_per_atom": -1.592, "band_gap_with_spin_orbit_eV": 0.69, "least_direct_gap_with_spin_orbit_eV": 0.81, "dimensions_of_bonding": 2, "is_polar": false, "nearest_neighbours_Å": {"Y–Cl": 2.7, "Y–I": 3.09}, "neighbours": {"Y1": "2 Cl at 2.75 Å (93° apart), 3 I (2 at 3.12 and 1 at 3.85 Å) and 1 Y at 3.29 Å [1 more I at 4.58 Å]", "Y2": "1 Cl at 2.70 Å and 4 I (1 at 3.09, 2 at 3.17 and 1 at 3.23 Å)", "I1": "3 Y (2 at 3.17 and 1 at 3.23 Å)", "I2": "4 Y (1 at 3.09, 2 at 3.12 and 1 at 3.85 Å)", "Cl": "3 Y (1 at 2.70 and 2 at 2.75 Å)"}, "lowest_mixture_of_other_formulas": [{"formula": "Y2ICl2", "space_group": "C2/m", "share_of_atoms": 0.5, "formation_energy_eV_per_atom": -1.943, "structure_is_from": "OQMD"}, {"formula": "YI2", "space_group": "R3m", "share_of_atoms": 0.45, "formation_energy_eV_per_atom": -1.493, "structure_is_from": "Alexandria"}, {"formula": "Y", "share_of_atoms": 0.05}], "energy_above_that_mixture_meV_per_atom": 41}, "notes_on_the_results": {"notes": ["DFT reaches this structure both by itself and after a learned potential has taken the relaxation's first steps. No distortion of lower symmetry was looked for, except any that an order of spins or orbitals brings, so the crystal may be unstable against one.", "With a gap as narrow as this crystal's, r²SCAN+rVV10 can put the wrong valley lowest, as it does in Ge.", "Through its 3 I and 2 Cl, Y1 shares edges with 4 Y, and corners with 5 Y (Y–Cl/I–Y 76 to 171°). Through its 4 I and 1 Cl, Y2 shares edges with 2 Y, and corners with 7 Y (Y–Cl/I–Y 76 to 171°).", "The strongest bonds, judged by their lengths, form layers, and the shortest contact between those is I–Cl at 3.78 Å.", "No moments survive from a start with parallel spins.", "The band gap is indirect, from the zone-boundary point k = (1, 0, −0.5) to a point near k = (0, 0.42, 0). The least direct gap lies at a point near k = (0, 0.38, 0). Here k is in the reciprocal axes of the conventional cell.", "At its size, the gap in r²SCAN+rVV10 is typically 20 to 40% too narrow, by our tests, and can be under half the real one."]}, "run_times": {"relaxation_and_ground_state": ["The learned potential PET-MAD, first guess at the structure, which DFT may not use (10 atoms): 10 s on 4 vCPUs (Intel Xeon).", "Our DFT code, r²SCAN+rVV10 single point, 3 runs (10 atoms): from 13 s (40 k-points) to 31 s (36 k-points, spin-polarised) on 4 vCPUs (Intel Xeon), summing to 72 s.", "Our DFT code, r²SCAN+rVV10 single point, 2 runs (10 atoms, 160 k-points): 4 to 11 s each on 16 vCPUs.", "Our DFT code, r²SCAN+rVV10 relaxation, 4 runs (10 atoms): from 8 s (36 k-points, 6 steps) to 14 s (120 k-points, 2 steps) on 16 vCPUs (Intel Xeon), summing to 40 s.", "Our DFT code, r²SCAN+rVV10 single point with band energies, 2 runs (10 atoms, 81 k-points): 7 s (bands at 40 k-points) and 21 s (bands at 139 k-points) on 16 vCPUs.", "Our DFT code, r²SCAN+rVV10+SOC single point with band energies (10 atoms, 40 k-points, bands at 14 k-points): 19 s on 16 vCPUs (Intel Xeon).", "Together these used 33 vCPU-minutes."]}}